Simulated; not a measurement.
{"formula": "SrCu3Ru4O12", "space_group": "Im-3", "property": "Bader charges", "method": {"name": "r²SCAN, with Bader's analysis of the density", "program": "our DFT code", "known_error": "In our tests on over 100 crystals, our DFT code's and VASP's mean charges of an element differed by 0.01 e in the median, and by about 0.3 e at most, in perchlorates, where our DFT code's match a calculation with all the electrons."}, "notes": ["A Bader charge is not an oxidation state: in a salt it's usually smaller, and in an alloy it also counts how the atoms share the space.", "Our own script averages the atoms' charges, and gives any maximum of the density on a bond between two like atoms of a non-metal or metalloid to those atoms.", "Electrons between the atoms, as in an electride, count as an atom's unless the density has a maximum there.", "The remaining notes are on the crystal's structure and ground state.", "Without a U, r²SCAN can turn an insulating oxide or halide with moments into a metal.", "r²SCAN can give a metal moments that are too large, or that the real one lacks, and can choose the wrong order."], "caution": "The crystal's structure or ground state is in some doubt; see the notes after the results.", "values": {"mean_charges_e": {"Sr": 1.61, "Cu": 1.22, "Ru": 1.8, "O": -1.04}, "mean_basin_volumes_Å3": {"Sr": 13.8, "Cu": 9.3, "Ru": 10.6, "O": 10.2}}, "structure": {"cell": {"a": 7.443}, "sites": [["Sr", "2a", 0, 0, 0], ["Cu", "6b", 0, 0.5, 0.5], ["Ru", "8c", 0.25, 0.25, 0.25], ["O", "24g", 0, 0.1751, 0.3113]], "relaxed_in": "r²SCAN", "starting_structure": "a calculated one from the Materials Project"}, "ground_state": {"method": "r²SCAN", "program": "our DFT code", "energy_above_hull_meV_per_atom": 0, "magnetic_order": "ferrimagnetic"}, "notes_on_the_results": {"notes": ["The remaining notes are on the crystal's structure and ground state.", "The ground state leaves out spin–orbit coupling, which is strong on Ru, and can change or remove the moments, and with them the order and any gap."]}, "run_times": {"this_property": ["Our DFT code, r²SCAN single point with Bader charges (20 atoms, 8×8×8 k-mesh, spin-polarised): 29 s on 16 vCPUs (AMD EPYC)."]}}